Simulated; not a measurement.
{"formula": "Li3Co2H9", "space_group": "P6_3/mmc", "property": "band gap", "method": {"name": "HSE06, without phonons or spin–orbit coupling, but for the values that name the coupling", "program": "dft", "known_error": "In our tests on eight compounds of Cr, Fe, Co or Ni without moments, HSE06's gap was always wider than the measured one, by 0.5 to 2.3 eV, about as much as it lay above plain r²SCAN's."}, "notes": ["If this gap lies between the filled and the empty d levels of Co, HSE06 may overstate it, since in pyrite it sets such levels over 1 eV farther apart than GW does (Zhang and Jiang, 2021, Front. Chem. 9, 747972).", "HSE06's band edges were sought on its k-mesh, at points where the ground state's bands lie at or near their edges, and where its own levels pointed to a narrower gap. So a place that symmetry doesn't fix is usually taken from those bands, and is only rough.", "Coordinates of k are in the reciprocal axes of the conventional cell.", "The remaining notes are on the crystal's structure and ground state.", "r²SCAN puts the magnetic metals Cr, Fe and Co too low in energy beside many of their compounds, so this crystal's energy above the hull may be too high."], "values": {"band_gap_eV": 3.39, "gap_type": "indirect", "valence_top_at": "near k = (0.17, 0, 0)", "conduction_bottom_at": "K", "least_direct_gap_eV": 3.51, "least_direct_gap_at": "K", "band_gap_with_spin_orbit_eV": 3.38}, "structure": {"cell": {"a": 4.469, "c": 11.908}, "sites": [["Li", "2b", 0, 0, 0.25], ["Li", "4f", "1/3", "2/3", 0.0668], ["Co", "4f", "1/3", "2/3", 0.6588], ["H", "6h", 0.5051, 0.0102, 0.25], ["H", "12k", 0.1835, 0.367, 0.5818]], "relaxed_in": "r²SCAN", "starting_structure": "a calculated one from the Alexandria database"}, "ground_state": {"method": "r²SCAN", "program": "dft", "energy_above_hull_meV_per_atom": 58, "band_gap_eV": 1.43, "magnetic_order": "none"}, "notes_on_the_results": {"notes": ["The gap with spin–orbit coupling is HSE06's, less the 0.01 eV that the coupling takes from the gap in r²SCAN on this structure."]}, "run_times": {"this_property": ["HSE06 single point with band energies (28 atoms, 108 k-points, bands at 5 k-points): 47 s on 16 vCPUs (Intel Xeon).", "r²SCAN+SOC single point with band energies (28 atoms, 50 k-points, with a search for the band edges over many further k-points): 13 s on 16 vCPUs (Intel Xeon).", "Together these used 16 vCPU-minutes.", "Of these, the runs added for a study of the band edges with spin–orbit coupling (methods run: r²SCAN+SOC) used 3.5 vCPU-minutes.", "A calculation may also rest on runs that weren't added for it."]}}